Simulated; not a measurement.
{"material": "A free film of polar orthorhombic (Pca2₁) Hf0.5Zr0.5O2 with (110) faces, 4 layers of cations thick, at its crystal's own lattice, bare", "series": ["A free film of polar orthorhombic (Pca2₁) Hf0.5Zr0.5O2 with (110) faces, at its crystal's own lattice, bare. What changes is the thickness.", "A free film of a compound in the phase polar orthorhombic (Pca2₁) with (110) faces, 4 layers of cations thick, at its crystal's own lattice, bare. What changes is the compound.", "A free film of Hf0.5Zr0.5O2 with faces that come from the fluorite cube's {110}, 4 layers of cations thick, at its crystal's own lattice, bare. What changes is the phase and its face."], "method": "Plane-wave PAW DFT in VASP 6.6.1, with static nuclei and a 600 eV cutoff, on a neutral periodic film of Zr4Hf4O16 with 14 Å of vacuum and a dipole correction. It was cut from the crystal's r²SCAN+rVV10 structure (indexed on a cell of 5.249, 5.038 and 5.061 Å at 90.0°, 90.0° and 90.0°), with a face of 5.061 × 7.274 Å at 90.0°. Hf and Zr fill alternate planes, which cross the film. Energies are on a 2×1 k-mesh that is shifted off Γ. Levels are on a 2×2 one with Γ, which can miss a band's edge, and so are HSE06's energies, as differences from r²SCAN+rVV10's. One-shot HSE06 is HSE06's energy and levels on r²SCAN+rVV10's orbitals, without self-consistency. There is no vibrational energy, substrate or electrode. The learned potential PET-MAD, with an electrostatic term of ours, relaxed 237 arrangements of a face on 1 cut between the layers of cations, with the inside held, and then 18 whole films. It also relaxed 4 starts made from the forms that like films take at another thickness or strain, in a smaller cell or in a like compound, or from its own with Hf and Zr exchanged. With steps from PET-MAD, r²SCAN+rVV10 relaxed 2 structures, and this is the lowest that keeps the phase. The others ended -0.20 eV from it. No larger cell was searched, and no other phase unless this film or a like one fell into it. Every atom was free, with no symmetry. The other functionals' values are single points on that structure and on its crystal's. By our own marks, a film keeps its phase if at most a twentieth of its middle layers' bonds break, as few are new, and as vectors they lie within 0.35 Å of the crystal's on average. A bond that moves by over 1.2 Å counts as broken.", "known_errors": ["r²SCAN+rVV10's bare surface energies, as means over Wulff shapes, against 17 measured on oxides, nearly all by calorimetry on powders: 28% off on average (our mark is 25%), and 7 are too large in size; the changes between them are 79% off (mark 50%), and 37 of 49 go the right way. This missed our marks. The measurements disagree too: monoclinic ZrO2 has 3.45 J/m² by its heat of solution (Radha et al., 2009), and 1.93 by that of adsorbing water (Drazin and Castro, 2015).", "r²SCAN+rVV10's shifts of the outer atoms, against 18 from diffraction on TiO2, Al2O3, MgO and ZnO: 64% off on average (our mark is 40%), and 12 are too large in size; 16 of 18 have the right sign. This missed our marks.", "The crystals' ionisation energies in HSE06, one-shot or self-consistent, against 9 from photoemission on oxides and GaN: 7% off on average (our mark is 10%), and 3 are too large in size; the changes between them are 71% off (mark 50%), and 24 of 27 go the right way. This missed our marks.", "A search with twice the effort, from another seed, found a lower form, by over 0.02 J/m², in 0 of 40 bare films that keep their phase. The largest gain was 0.00 J/m², or 0% of their mean surface energy.", "The records give the forms so found, but a film with no such start may have missed as much.", "In PBEsol, Quantum ESPRESSO's energies for each area differ from VASP's by 1.1% on average, in 82 of our bare films.", "On average over the 306 of our bare Hf0.5Zr0.5O2 films that had both, one-shot HSE06 differs from self-consistent HSE06 by 0.2% in the energy for each area, +0.05 eV (+0.6%) in the ionisation energy and +0.13 eV (+2.4%) in the gap."], "doubts": ["Some of these results are doubtful; see the notes after them."], "thickness_at_the_crystal's_density_nm": 0.73, "r²SCAN+rVV10_phase": "Of the 34 bonds that its middle has as cut, it has broken 0, and it has made 0 new. As vectors they lie 0.24 Å from the crystal's. The coordination there is 6.6. So it keeps its phase. It is only metastable, as another film that was found lies 0.20 eV a cell (25 meV per cation) lower in r²SCAN+rVV10, at the same lattice. Of the 34 bonds that that one's middle has as cut, it has broken 4, and it has made 3 new. As vectors they lie 0.74 Å from the crystal's. The coordination there is 6.4. So it has left its phase, as it was cut.", "energies": {"about": "The film's energy over that of its crystal, for the area of its two faces, so it's their mean.", "surface_energy_J_per_m2": {"r²SCAN+rVV10": 1.878, "r²SCAN": 1.645, "PBEsol": 1.514, "LDA": 1.708, "one-shot HSE06": 1.513, "HSE06": 1.51, "spread_as_percent_of_the_main_value": 20}, "the_compound's_usual_phase": "monoclinic (P2₁/c)", "the_film's_energy_over_that_phase's_crystal_meV_per_cation": {"r²SCAN+rVV10": 1118.0, "r²SCAN": 1000.2, "PBEsol": 925.2, "LDA": 1025.3, "one-shot HSE06": 936.0, "HSE06": 934.8}, "its_own_crystal's_part_of_that_meV_per_cation": {"r²SCAN+rVV10": 39.3, "r²SCAN": 55.3, "PBEsol": 55.8, "LDA": 43.9, "one-shot HSE06": 66.7, "HSE06": 67.1}}, "r²SCAN+rVV10_stress": {"about": "The film's stress beyond its crystal's, as the mean of its two faces. It's positive where a face would shrink, and x is along the cell's first axis.", "surface_stress_N_per_m": {"xx": -2.94, "yy": 0.98, "xy": -0.01}}, "r²SCAN+rVV10_polarisation": {"cations'_mean_shift_against_the_anions_along_x_y_and_the_normal_A": {"in_the_crystal": [-0.289, 0.0, 0.0], "in_the_film's_middle": [-0.255, 0.0, 0.0]}, "about_that_shift": "The film's is the crystal's, plus the mean change in each middle cation's offset from the centre of the 8 anions that are its nearest in the unstrained crystal.", "that_shift_in_the_middle_along_the_crystal's_as_percent_of_it": 88}, "levels_eV": {"the_top's_vacuum_over_the_bottom's": {"r²SCAN+rVV10": 0.0, "r²SCAN": 0.0, "PBEsol": 0.0, "LDA": 0.0, "HSE06": -0.01}, "about_the_edges": "Against the vacuum beside each face. The film's own edges are its last filled and first empty levels, wherever in the film they lie. The crystal's edges are those of the bulk, placed by the mean potential at the middle layers' cations, so they leave out surface states and confinement.", "the_film's_own_edges": {"r²SCAN+rVV10": {"top": {"ionisation_energy": 6.01, "electron_affinity": 1.89}, "bottom": {"ionisation_energy": 6.02, "electron_affinity": 1.9}, "gap": 4.12}, "one-shot HSE06": {"top": {"ionisation_energy": 6.76, "electron_affinity": 1.44}, "bottom": {"ionisation_energy": 6.76, "electron_affinity": 1.45}, "gap": 5.32}, "HSE06": {"top": {"ionisation_energy": 6.69, "electron_affinity": 1.53}, "bottom": {"ionisation_energy": 6.7, "electron_affinity": 1.53}, "gap": 5.17}}, "the_crystal's_edges": {"r²SCAN+rVV10": {"top": {"ionisation_energy": 6.17, "electron_affinity": 1.58}, "bottom": {"ionisation_energy": 6.17, "electron_affinity": 1.59}, "gap": 4.58}, "one-shot HSE06": {"top": {"ionisation_energy": 6.92, "electron_affinity": 1.09}, "bottom": {"ionisation_energy": 6.92, "electron_affinity": 1.1}, "gap": 5.83}, "HSE06": {"top": {"ionisation_energy": 6.85, "electron_affinity": 1.13}, "bottom": {"ionisation_energy": 6.86, "electron_affinity": 1.13}, "gap": 5.73}}}, "r²SCAN+rVV10_structure": {"about": "Coordinations are Hoppe's effective ones, with their weighted bond lengths. An anion's charge is Bader's, with its hydrogens'. A face's anions are those down to 1.2 Å under its outer layer of cations.", "space_group_within_0.05_A": "P2_1", "its_cut_leaves_two_like_faces": true, "the_crystal": {"coordination": 6.8, "bond_A": 2.139, "bader_charge_e": 2.67, "anions": ["4 O on 3 cations at 2.11 Å, -1.33 e", "4 O on 4 cations at 2.18 Å, -1.34 e"]}, "layers_of_cations_from_the_top": {"coordination": [5.3, 6.6, 6.6, 5.3], "bond_A": [2.068, 2.127, 2.127, 2.068], "bader_charge_e": [2.58, 2.65, 2.65, 2.58]}, "spacings_between_them_A": [1.216, 2.384, 1.216], "their_changes_from_the_crystal's_percent": [-22.9, 15.8, -22.9], "each_face's_anions_and_any_foreign_ones_inside": {"top": ["1 O on 2 cations at 2.00 Å, -1.25 e", "4 O on 3 cations at 2.10 Å, -1.31 e"], "bottom": ["1 O on 2 cations at 2.00 Å, -1.25 e", "4 O on 3 cations at 2.10 Å, -1.31 e"]}, "cell_A": [[5.061, 0.0, 0.0], [0.0, 7.274, 0.0], [0.0, 0.0, 19.8]], "fractional_positions": {"O": "0.5140 0.4784 0.6456; 0.0731 0.0849 0.6455; 0.9949 0.4676 0.6391; 0.5869 0.9675 0.6193; 0.1094 0.7526 0.5794; 0.4981 0.2535 0.5388; 0.9972 0.2512 0.5342; 0.6060 0.6464 0.5342; 0.1062 0.5589 0.4657; 0.4973 0.9544 0.4657; 0.9982 0.9519 0.4611; 0.6096 0.4528 0.4205; 0.0861 0.2378 0.3805; 0.4949 0.7379 0.3608; 0.5724 0.1210 0.3544; 0.0139 0.7268 0.3544", "Zr": "0.7501 0.7021 0.6234; 0.2434 0.0129 0.5587; 0.7434 0.1924 0.4412; 0.2502 0.5029 0.3765", "Hf": "0.7647 0.2417 0.6197; 0.2559 0.4829 0.5616; 0.7558 0.7224 0.4383; 0.2648 0.9638 0.3802"}}, "notes_on_the_results": {"doubts": ["No barrier towards the lower film was calculated, so this one may only rest on a shoulder on the way there."]}, "run_times": ["a crystal's r²SCAN+rVV10 relaxation in VASP, with steps from PET-MAD, 6 runs (12 to 24 atoms): 219 to 776 s each on 16 vCPUs (AMD EPYC, Intel Xeon).", "a search of the faces with the learned potential PET-MAD, 2 runs (24 atoms): 100 to 233 s each on 16 vCPUs (AMD EPYC, Intel Xeon).", "a film's r²SCAN+rVV10 relaxation in VASP, with steps from PET-MAD, 2 runs (24 atoms): 283 to 373 s each on 8 vCPUs (AMD EPYC, Intel Xeon).", "relaxations with the learned potential PET-MAD, 2 runs (24 atoms): 31 to 41 s each on 8 vCPUs (AMD EPYC, Intel Xeon).", "a film's single points in VASP, in r²SCAN+rVV10, r²SCAN, PBEsol and the LDA, with Bader's charges by critic2 (24 atoms): 526 s on 8 vCPUs (Intel Xeon).", "a film's one-shot HSE06 single point in VASP, after one in r²SCAN+rVV10 (24 atoms): 187 s on 16 vCPUs (AMD EPYC).", "a film's HSE06 single point in VASP, after one in r²SCAN+rVV10 (24 atoms): 1,544 s on 16 vCPUs (AMD EPYC).", "a crystal's single points in VASP, in r²SCAN+rVV10, r²SCAN, PBEsol and the LDA, with Bader's charges by critic2 (12 atoms): 133 s on 8 vCPUs (AMD EPYC).", "a crystal's one-shot HSE06 single point in VASP, after one in r²SCAN+rVV10, 3 runs (12 atoms): 177 to 210 s each on 8 vCPUs (AMD EPYC).", "a crystal's HSE06 single point in VASP, after one in r²SCAN+rVV10, 3 runs (12 atoms): 884 to 1,308 s each on 32 vCPUs (AMD EPYC).", "a crystal's single points in VASP, in r²SCAN+rVV10, r²SCAN, PBEsol and the LDA, with Bader's charges by critic2, 2 runs (12 atoms): 215 to 322 s each on 16 vCPUs (AMD EPYC)."]}